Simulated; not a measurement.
{"formula": "PbZrO3", "space_group": "R-3c", "property": "effective masses", "method": {"name": "r²SCAN without spin–orbit coupling or phonons, as the bare bands' conductivity masses, averaged over each edge's carriers at 300 K", "program": "The DFT code and BoltzTraP2 26.3.1", "known_error": "Without spin–orbit coupling, masses in compounds of Tl, Pb, Bi, Po or At can be far off, and in our tests on two lead chalcogenides were about four times the measured ones or more."}, "notes": ["A carrier's mass is the harmonic mean over directions.", "The distance to the next band is the least at one k-point, among the states within 0.1 eV of the edge.", "Spin–orbit coupling on its heavy atoms can change the masses markedly.", "Coordinates of k are in the reciprocal axes of the conventional cell.", "The remaining notes are on the crystal's structure and ground state.", "The gap in r²SCAN is typically 20 to 30% too narrow, by our tests.", "With spin–orbit coupling a gap in r²SCAN is usually too narrow, so it needn't be nearer the real one than the gap without."], "caution": "The crystal's structure or ground state is in some doubt; see the notes after the results.", "values": {"electron_mass_mₑ": 0.44, "electron_masses_by_direction_mₑ": {"in the ab plane": 0.46, "along c": 0.41}, "electron_density_of_states_mass_mₑ": 0.96, "effective_density_of_conduction_states_at_300_K_per_cm3": 2.4e+19, "conduction_bottom_at": "zone-boundary point k = (0, 0.5, 1)", "distance_to_the_next_conduction_band_eV": 0.5, "hole_mass_mₑ": 0.83, "hole_masses_by_direction_mₑ": {"in the ab plane": 0.85, "along c": 0.81}, "hole_density_of_states_mass_mₑ": 1.9, "effective_density_of_valence_states_at_300_K_per_cm3": 6.4e+19, "valence_top_at": "zone-boundary point k = (0, 0.5, 1)", "distance_to_the_next_valence_band_eV": 0.68}, "structure": {"cell": {"a": 5.864, "c": 14.259}, "sites": [["Pb", "6a", 0, 0, 0.25], ["Zr", "6b", 0, 0, 0], ["O", "18e", 0.4346, 0, 0.25]], "relaxed_in": "r²SCAN", "starting_structure": "a calculated one from the Open Quantum Materials Database"}, "ground_state": {"method": "r²SCAN", "program": "dft", "energy_above_hull_meV_per_atom": 50, "magnetic_order": "none"}, "notes_on_the_results": {"notes": ["The remaining notes are on the crystal's structure and ground state.", "Another structure of this formula, a measured one (COD 2003071) in space group Pbam, lies 16 meV per atom below the crystal."]}, "run_times": {"this_property": ["r²SCAN single point with band energies (10 atoms, 4×4×4 k-mesh, bands at 44 k-points): 7 s on 4 vCPUs (AMD EPYC).", "r²SCAN single point with band energies, 5 runs (10 atoms, 4×4×4 k-mesh): from 4 s (bands at 172 k-points) to 16 s (bands at 320 k-points) on 16 vCPUs, summing to 40 s.", "BoltzTraP2, band interpolation and Boltzmann transport (10 atoms, 4 bands, 674 irreducible k-points): 21 s on 4 vCPUs (Intel Xeon).", "Together these used 13 vCPU-minutes."]}}